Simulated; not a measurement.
{"formula": "Ba3Mg2Au4", "space_group": "C2/m", "property": "plasma frequency and Fermi velocity", "method": {"name": "r²SCAN", "program": "The DFT code and BoltzTraP2 26.3.1", "known_error": "In our tests on 28 metals, its plasma frequencies missed the measured ones by 13% in the median and were mostly too high, most of all in the magnets Fe and FeSn, at 1.7 and 2.6 times the measured."}, "notes": ["BoltzTraP2 interpolated the bands from 1690 irreducible k-points. The sums over the Fermi surface are at 300 K, without spin–orbit coupling. The plasma frequency is Drude's, unscreened. All electrons are taken to have one mean free path λ, which isn't calculated. Correlations that make electrons heavier are left out."], "structure": {"cell": {"a": 12.99, "b": 4.65, "c": 9.555, "beta": 114.09}, "sites": [["Ba", "2a", 0, 0, 0], ["Ba", "4i", 0.3783, 0, 0.3002], ["Mg", "4i", 0.3169, 0, 0.647], ["Au", "4i", 0.0977, 0, 0.4137], ["Au", "4i", 0.2866, 0, 0.9222]], "relaxed_in": "r²SCAN", "starting_structure": "a calculated one from the Alexandria database"}, "values": {"plasma_frequency_eV": 3.17, "rms_fermi_velocity_1e5_m_per_s": 4.1, "resistivity_times_mean_free_path_1e-16_ohm_m2": 22.3, "lowest_plasma_frequency_eV": 2.7, "highest_plasma_frequency_eV": 3.48, "resistivity_times_mean_free_path_along_best_axis_1e-16_ohm_m2": 19.3, "resistivity_times_mean_free_path_along_worst_axis_1e-16_ohm_m2": 28.2}, "ground_state": {"method": "r²SCAN", "program": "dft", "energy_above_hull_meV_per_atom": 40, "magnetic_order": "none"}, "notes_on_the_results": {"notes": ["The plasma frequency is 3.48 eV at 19° from a, 3.27 along b and 2.70 at 19° from the normal to the ab plane, with a root mean square of 3.17. On their own k-mesh, these sums have 0.67 states per eV and atom at the Fermi level.", "The resistivity times λ is 19.3 × 10⁻¹⁶ Ω m² along [10−1], 21.2 along b and 28.2 at 19° from [101], with a harmonic mean of 22.3."]}, "run_times": {"this_property": ["r²SCAN single point with band energies, 8 runs (9 atoms, 200 k-points): from 11 s (bands at 85 k-points) to 31 s (bands at 845 k-points) on 16 vCPUs (AMD EPYC), summing to 2.7 min.", "BoltzTraP2, band interpolation and Boltzmann transport, 4 runs (9 atoms, 5 bands): from 4 s (85 irreducible k-points) to 17 s (1,690 irreducible k-points) on 4 vCPUs (AMD EPYC), summing to 31 s.", "Together these used 45 vCPU-minutes."]}}